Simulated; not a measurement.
{"formula": "Co", "space_group": "P6_3/mmc", "property": "relaxed structure and ground state", "method": {"name": "revPBE+D3", "program": "dft", "in_general": "The crystal is relaxed with density functional theory in a plane-wave PAW code, using revPBE+D3, with spin. That is revPBE, a GGA functional, with the D3(BJ) correction for dispersion forces. DFT starts from a learned potential's guess (PET-MAD or PET-OMat) where that lies near the starting structure, and from the starting structure too where the guess goes far. A few collinear magnetic orders are tried wherever a moment survives, and the relaxation keeps the starting symmetry unless such an order lowers it. All this is at 0 K, for perfectly ordered crystals, without zero-point energy, spin–orbit coupling or a Hubbard U."}, "structure": {"cell": {"a": 2.463, "c": 3.981}, "sites": [["Co", "2c", "1/3", "2/3", 0.25]], "relaxed_in": "revPBE+D3", "starting_structure": "a measured one from the Crystallography Open Database", "before_relaxation": {"space_group": "P6_3/mmc", "cell": {"a": 2.507, "c": 4.07}, "sites": [["Co", "2c", "1/3", "2/3", 0.25]]}}, "values": {"volume_Å3_per_atom": 10.45, "density_g_per_cm3": 9.36, "formation_energy_eV_per_atom": 0.0, "band_gap_eV": 0.0, "magnetic_order": "ferromagnetic", "net_spin_moment_μB_per_formula_unit": 1.59, "largest_atomic_spin_moment_μB": 1.67}, "measured": ["Measured at an unlisted temperature: a = 2.507 Å and c = 4.070 Å (Taylor and Floyd, Acta Crystallographica, 1950; COD 9010967). The relaxed volume is 5.6% smaller."], "notes_on_the_results": {"notes": ["Relaxed Co: space group P6_3/mmc, 2 atoms in the primitive cell, 10.45 Å³ per atom, 9.36 g/cm³", "Neighbours: Co has 12 Co (6 at 2.45 and 6 at 2.46 Å) [anticuboctahedron].", "Formation energy: 0.000 eV per atom, from ferromagnetic hcp Co (space group P6_3/mmc).", "Magnetism: ferromagnetic, with a net moment of 1.59 μB per formula unit (μ₀M = 1.772 T). The moments within atomic spheres, whose radii are about 0.4 of each atom's shortest bond and so grow with it, are Co 1.67 μB.", "This is the lowest state found from nine collinear starts. On the structure relaxed from parallel spins, rougher runs with fewer k-points give the states these energies in meV per Co, by the share of Co–Co pairs that are opposed: parallel, 0; half at 2.45 Å, none at 2.46 Å and half at 3.47 Å, +122; 1/3 at 2.45 Å, 2/3 at 2.46 Å and 2/3 at 3.47 Å (1.2 μB on Co), +176; 1/3 at 2.45 Å, 2/3 at 2.46 Å and all at 3.47 Å (1.1 μB on Co), +196. With each relaxed and with the full k-points, the best other state lies 111 meV per Co higher. The list leaves out further states, from +210 up.", "Band gap (revPBE+D3): none, so it is a metal. The density of states at the Fermi level, averaged over about 0.1 eV, is 0.83 per eV per atom. Its spin polarisation is 63%, in favour of the minority spin."]}, "run_times": {"this_calculation": ["revPBE+D3 single point, 13 runs: from 3 s (2 atoms, 3,179 k-points, light settings) to 20 s (8 atoms, 1,100 k-points, spin-polarised, light settings) on 4 vCPUs, summing to 2.0 min.", "revPBE+D3 relaxation, 3 runs (spin-polarised): from 6 s (2 atoms, 5,200 k-points, 6 steps) to 29 s (2 atoms, 12,393 k-points, 6 steps) on 4 vCPUs, summing to 41 s.", "revPBE+D3 relaxation (4 atoms, 6,075 k-points, spin-polarised, 7 steps): 12 s on 16 vCPUs (Intel Xeon).", "revPBE+D3 single point, 2 runs (2 atoms, 3,179 k-points, spin-polarised, light settings): 4 to 34 s each on 4 vCPUs.", "revPBE+D3 single point with band energies (2 atoms, 12,393 k-points, bands at 648 k-points, spin-polarised): 10 s on 4 vCPUs (AMD EPYC).", "s-dftd3, D3 dispersion energies at several volumes (2 atoms): 1 s on 4 vCPUs (Intel Xeon).", "Together these used 17 vCPU-minutes."]}}